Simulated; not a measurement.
{"formula": "Sr2GaRuO6", "space_group": "Fm-3m", "property": "effective masses", "method": {"name": "r²SCAN without spin–orbit coupling or phonons, as the bare bands' conductivity masses, averaged over each edge's carriers at 300 K", "program": "The DFT code and BoltzTraP2 26.3.1", "known_error": "We have no test on magnets, whose masses depend strongly on the functional."}, "notes": ["The distance to the next band is the least at one k-point, among the states within 0.1 eV of the edge.", "The masses are averaged over magnetic domains.", "The moments are held in their order, which a real crystal may have lost at 300 K. Another order, even of nearly the same energy, can halve or double a heavy mass.", "The remaining notes are on the crystal's structure and ground state.", "r²SCAN can choose the wrong magnetic order, or give one to a crystal that really has none."], "caution": "Some of these results are doubtful; see the notes after them.", "structure": {"cell": {"a": 7.804}, "sites": [["Sr", "8c", 0.25, 0.25, 0.25], ["Ga", "4a", 0, 0, 0], ["Ru", "4b", 0.5, 0.5, 0.5], ["O", "24e", 0.2511, 0, 0]], "relaxed_in": "r²SCAN", "starting_structure": "a calculated one from the Alexandria database"}, "values": {"electron_mass_mₑ": 1.4, "electron_density_of_states_mass_mₑ": 2.4, "effective_density_of_conduction_states_at_300_K_per_cm3": 9.1e+19, "distance_to_the_next_conduction_band_of_its_spin_eV": 0.42, "hole_mass_mₑ": 1.9, "hole_density_of_states_mass_mₑ": 3.1, "effective_density_of_valence_states_at_300_K_per_cm3": 1.3e+20, "distance_to_the_next_valence_band_of_its_spin_eV": 0.36}, "ground_state": {"method": "r²SCAN", "program": "dft", "energy_above_hull_meV_per_atom": 0, "magnetic_order": "antiferromagnetic"}, "notes_on_the_results": {"notes": ["The gap of these bands, 0.84 eV, is well under HSE06's, 2.14, so their edges may be other states than the real ones, or have other shapes.", "The magnetic cell is twice as large as the crystal's primitive cell. That folds the bands, so the next band can be the same one, brought from another wavevector.", "The remaining notes are on the crystal's structure and ground state.", "Without a U, the gap in r²SCAN of a compound with moments on an open d shell can be several times too narrow.", "The ground state leaves out spin–orbit coupling, which is strong on Ru, and can change or remove the moments, and with them the order and any gap."]}, "run_times": {"this_property": ["r²SCAN single point with band energies, 5 runs (20 atoms, 150 k-points, spin-polarised): from 13 s (bands at 32 k-points) to 38 s (bands at 179 k-points) on 16 vCPUs, summing to 2.4 min.", "BoltzTraP2, band interpolation and Boltzmann transport (20 atoms, 12 bands, 419 irreducible k-points): 7 s on 4 vCPUs (AMD EPYC).", "Together these used 39 vCPU-minutes."]}}